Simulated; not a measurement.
{"material": "amorphous Si₈₁P₁₉ oxide", "nominal_atomic_percent": {"O": 67.69, "P": 6.14, "Si": 26.17}, "how_its_cells_were_made": "The learned potential PET-MAD-S 1.6 cooled 6 melts of about 99 atoms (starting temperature 4400 to 4500 K) at 97 to 99 K/ps, with its pressure corrected to DFT's, to 45% of their starting temperature, and then to 300 K in a few ps. VASP, in r²SCAN+rVV10 without spin, then relaxed each glass's atoms and volume at 0 K. Springs kept the hot anions from pairing. So fast a quench leaves more disorder than a real glass has, and the composition may really crystallise or unmix.", "cell": "Number 1 of 6. One cell's values scatter about the glass's.", "atoms_in_the_cell": {"O": 67, "P": 6, "Si": 26}, "structure": {"method": "A learned potential's quench, last relaxed in r²SCAN+rVV10 by our DFT code.", "cubic_cell_side_angstrom": 11.39, "positions_angstrom": {"O": [[3.53, 4.72, 10.9], [7.72, 4.9, 7.57], [7.06, 10.54, 0.31], [7.64, 11.02, 4.58], [5.21, 0.09, 7.73], [0.86, 5.65, 1.46], [6.58, 2.05, 5.0], [2.93, 9.49, 5.69], [8.91, 4.0, 0.67], [5.36, 6.64, 0.19], [2.13, 7.39, 7.04], [1.53, 1.79, 7.84], [3.48, 9.38, 8.13], [0.87, 9.71, 7.31], [1.19, 5.68, 9.07], [4.2, 6.67, 9.27], [2.95, 4.46, 2.41], [0.06, 2.91, 5.96], [1.16, 8.23, 1.65], [7.72, 5.82, 10.6], [2.46, 1.97, 3.0], [6.9, 9.13, 2.96], [1.15, 5.1, 6.31], [5.07, 9.87, 4.57], [2.43, 3.1, 5.29], [1.8, 2.46, 10.41], [3.2, 8.76, 3.34], [6.69, 2.68, 0.71], [3.62, 5.0, 7.44], [4.94, 2.92, 3.07], [10.22, 5.08, 9.94], [9.05, 2.0, 4.79], [7.93, 3.21, 2.86], [6.87, 5.08, 1.57], [7.79, 0.65, 6.89], [1.44, 0.76, 5.4], [3.75, 2.52, 0.76], [1.99, 6.59, 3.6], [9.68, 9.72, 8.13], [0.75, 4.41, 3.99], [2.93, 11.11, 3.79], [11.02, 6.82, 7.77], [10.12, 7.03, 4.83], [7.59, 6.29, 5.48], [6.41, 2.47, 7.96], [10.78, 0.43, 6.95], [8.23, 6.65, 3.13], [9.28, 4.5, 4.46], [4.17, 1.37, 5.06], [5.75, 0.41, 3.06], [10.14, 9.62, 5.58], [7.68, 7.68, 1.01], [0.6, 8.77, 4.11], [7.53, 9.24, 9.56], [9.49, 8.86, 3.03], [10.45, 2.82, 2.87], [0.27, 7.25, 10.77], [9.61, 7.54, 9.65], [2.99, 0.15, 9.29], [8.0, 7.68, 7.6], [5.25, 10.15, 9.95], [7.16, 0.31, 9.42], [2.81, 7.09, 0.14], [5.67, 6.51, 7.29], [3.9, 2.55, 9.35], [5.64, 4.7, 9.02], [8.08, 3.48, 9.65]], "P": [[1.15, 3.89, 5.4], [9.29, 3.12, 3.69], [3.54, 9.87, 4.35], [6.79, 10.41, 10.28], [4.69, 5.66, 8.18], [7.53, 3.66, 1.37]], "Si": [[8.84, 6.09, 4.5], [8.83, 4.62, 10.52], [2.29, 8.97, 7.11], [8.11, 8.15, 2.5], [6.4, 10.46, 3.7], [6.62, 0.88, 8.0], [8.77, 8.52, 8.75], [3.52, 2.96, 2.28], [3.28, 3.16, 10.75], [4.23, 10.65, 8.77], [1.14, 6.19, 7.56], [6.96, 3.85, 8.55], [2.65, 1.35, 4.49], [2.49, 1.69, 9.13], [3.97, 6.26, 10.84], [1.7, 8.1, 3.15], [10.72, 10.18, 7.0], [7.28, 6.37, 7.04], [7.81, 1.07, 5.33], [1.61, 5.22, 2.83], [5.36, 1.7, 4.01], [10.41, 8.58, 4.37], [6.91, 6.35, 0.5], [1.25, 7.01, 0.58], [10.96, 6.5, 9.46], [0.59, 1.44, 6.59]]}}, "density": {"method": "The volume that VASP's r²SCAN+rVV10 gave after the learned potential's quench.", "known_error": "It was 4% from the measured density (root mean square) in 45 oxide glasses and dense films.", "g_per_cm3": 2.23}, "thermal_conductivity": {"method": "Calculated by the harmonic theory of Allen and Feldman, in r²SCAN+rVV10 without spin, by our plane-wave PAW DFT code. That relaxed the cell's atoms again at its volume, to 0.003 eV/Å, and found its force constants by perturbation theory, at 500 eV and Γ. They were interpolated to 4×4×4 wavevectors, with the long-ranged forces of the Born charges. A mode's diffusivity sums its couplings to the others by the heat flux, and we gave that sum's delta function a Gaussian's standard deviation of 1.6 meV, which is four spacings of the lower half of the modes. The modes have Bose–Einstein statistics, and the structure is frozen at every temperature. Anharmonicity, the long free paths of sound waves, any electrons' heat and a film's interfaces are left out.", "known_error": "It usually reads low, and it failed its check on films. For about 55 bulk oxide glasses at room temperature, it gave a median 0.8 of the measured value, and 0.65 to 1.1 for eight in ten. About a quarter of those were measured as diffusivities, which we multiplied by our own heat capacities. For 19 oxide and nitride films the median was 0.8 too, but that range was 0.5 to 1.6, and it predicted the changes between one laboratory's films no better than assuming none. In–Zn and In–Ga–Zn oxides read 0.45 to 0.75, and no oxide of Hf or Zr could be checked. Other temperatures are nearly unchecked, and the cold values can be much lower still, as Si₃N₄'s was at 100 K.", "at_300_k_w_per_m_k": 0.775, "along_x_y_and_z_at_300_k_w_per_m_k": [0.759, 0.798, 0.767], "by_temperature_w_per_m_k": {"100 K": 0.386, "150 K": 0.533, "200 K": 0.638, "250 K": 0.715, "300 K": 0.775, "400 K": 0.858, "500 K": 0.912, "600 K": 0.948}}, "dielectric_response": {"method": "Perturbation theory in r²SCAN+rVV10 by our DFT code, on a shifted 2×2×2 mesh, with the ions' part from the harmonic modes at Γ. One soft mode can dominate that part in a cell.", "known_error": "These weren't themselves checked against measurements. In 356 oxide cells both constants were a median 2% above those of a method in VASP, whose static constant erred by about 25% against measured oxides. That one was 1.6 to 1.8 times too high for five of nine films with much La or Zr, and only 0.4 to 0.6 of the four highest measured constants, those of Nb₂O₅, SrTa₂O₆, LaLuO₃ and a bismuth borate.", "electronic_dielectric_constant": 2.15, "static_dielectric_constant": 3.91, "mean_born_charges_e": {"O": -1.55, "P": 3.41, "Si": 3.2}}, "run_times": ["r²SCAN+rVV10 relaxation, perturbation theory with a field and Allen–Feldman sums in our DFT code (99 atoms): 384 s on 16 vCPUs (AMD EPYC)."]}